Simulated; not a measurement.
{"formula": "CoNiCuGe2", "space_group": "Pmma", "property": "relaxed structure and formation energy", "method": {"name": "r²SCAN", "program": "dft", "known_error": "On magnetic metals in our tests, it missed measured formation enthalpies by 0.08 eV per atom and volumes by 2% on average. Its competing phases and elements may have used any of our builds. Put on one zero, their energies agreed within 0.13 meV per atom in nine of ten, but about one magnetic run in fifty ended in another state."}, "notes": ["A learned potential took the relaxation's first steps, and DFT finished it. No distortion of lower symmetry was looked for, except any that an order of spins or orbitals brings, so the crystal may be unstable against one.", "The hull is built from a list of measured and predicted phases of these elements, in the same method. Most of those were relaxed by a learned potential and then loosely by DFT, which in a few left the potential's cell as it was.", "In our tests the cohesive energies of 22 transition metals missed by 0.4 eV per atom on average, and a compound carries its elements' errors in proportion.", "The states at the Fermi level are averaged over about 0.1 eV.", "A label such as Ge1 counts that element's sites, in the structure's order.", "Our list of phases has no other structure of this formula, so none was compared.", "r²SCAN puts the magnetic metals Cr, Fe and Co too low in energy beside many of their compounds, so one that has been made can seem unstable, most of all where that element is among its competing phases. In our tests, the formation energies of CoSb, Co₂P, Zr₂Co, HfCo₂, FeGe, FeSi and Cr₃Si lay about 0.1 to 0.2 eV per atom above measured ones, but those of Pt's alloys with Cr or Fe (CrPt₃, FePt, FePt₃ and Fe₃Pt) lay about as far below."], "caution": "Some of these results are doubtful; see the notes after them.", "structure": {"cell": {"a": 5.001, "b": 3.825, "c": 6.65}, "sites": [["Co", "2a", 0, 0, 0], ["Ni", "2e", 0.25, 0, 0.3355], ["Cu", "2d", 0, 0.5, 0.5], ["Ge", "2e", 0.25, 0, 0.6927], ["Ge", "2f", 0.25, 0.5, 0.1163]], "relaxed_in": "r²SCAN", "before_relaxation": {"source": "a calculated one, made by putting other elements into a structure from the Materials Project or the Crystallography Open Database and relaxing it with the learned potential PET-OMat", "space_group": "Pmma", "cell": {"a": 5.082, "b": 3.857, "c": 6.688}, "sites": [["Co", "2a", 0, 0, 0], ["Ni", "2e", 0.25, 0, 0.3352], ["Cu", "2d", 0, 0.5, 0.5], ["Ge", "2e", 0.25, 0, 0.6931], ["Ge", "2f", 0.25, 0.5, 0.1141]]}}, "values": {"formation_energy_eV_per_atom": -0.124, "energy_above_hull_meV_per_atom": 24, "cohesive_energy_eV_per_atom": 4.33, "band_gap_eV": 0.0, "states_at_fermi_level_per_eV_per_atom": 0.41, "unenhanced_sommerfeld_coefficient_mJ_per_K2_per_mol_of_atoms": 0.98, "density_g_per_cm3": 8.52, "volume_Å3_per_atom": 12.72, "magnetic_order": "antiferromagnetic", "kind_of_order_is_decided_in_this_method": true, "net_moment_μB_per_formula_unit": 0.0, "dimensions_of_bonding": 3, "is_polar": false, "nearest_neighbours_Å": {"Ni–Ge": 2.38, "Co–Ge": 2.4, "Cu–Cu": 2.5}, "neighbours": {"Co": "6 Ge (2 at 2.40 and 4 at 2.41 Å), 2 Co at 2.50 Å and 2 Ni at 2.56 Å", "Ni": "5 Ge (1 at 2.38, 2 at 2.40 and 2 at 2.51 Å), 4 Cu at 2.53 Å and 2 Co at 2.56 Å", "Cu": "2 Cu at 2.50 Å, 4 Ni at 2.53 Å and 6 Ge (4 at 2.62 and 2 at 2.84 Å)", "Ge1": "3 Ni (1 at 2.38 and 2 at 2.51 Å), 2 Co at 2.40 Å and 4 Cu at 2.62 Å", "Ge2": "2 Ni at 2.40 Å, 4 Co at 2.41 Å and 2 Cu at 2.84 Å"}, "shortest_distances_of_other_pairs_Å": {"Ge–Ge": 2.94, "Ni–Ni": 3.32, "Co–Cu": 3.84}, "lowest_mixture_of_other_formulas": [{"formula": "CoNi3Ge4", "space_group": "Pm", "share_of_atoms": 0.533, "formation_energy_eV_per_atom": -0.224, "structure_is_by_analogy": true}, {"formula": "CoGe", "space_group": "Pnma", "share_of_atoms": 0.267, "formation_energy_eV_per_atom": -0.104, "structure_is_by_analogy": true}, {"formula": "Cu", "share_of_atoms": 0.2}], "energy_above_that_mixture_meV_per_atom": 24}, "notes_on_the_results": {"notes": ["The formation energy is relative to ferromagnetic fcc Co (lower in r²SCAN than its usual form), ferromagnetic fcc Ni, fcc Cu and diamond Ge.", "DFT often gives a metal weak moments that the real one lacks, so this one's may not be real."]}, "run_times": {"relaxation_and_ground_state": ["The learned potential PET-OMat, first guess at the structure, which DFT may not use (10 atoms): 8 s on 4 vCPUs (AMD EPYC).", "r²SCAN single point, 21 runs: from 10 s (10 atoms, 288 k-points, light settings) to 3.0 min (20 atoms, 144 k-points, spin-polarised, light settings) on 4 vCPUs, summing to 26 min.", "r²SCAN relaxation, 5 runs (spin-polarised): from 58 s (10 atoms, 280 k-points, 6 steps) to 2.4 min (10 atoms, 280 k-points, 5 steps) on 4 vCPUs, summing to 7.2 min.", "r²SCAN single point with band energies (20 atoms, 360 k-points, bands at 166 k-points, spin-polarised): 76 s on 16 vCPUs (AMD EPYC).", "Together these used 2.6 vCPU-hours."]}}